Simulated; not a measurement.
{"material": "Ti(0001) on ZrSiO₄(100) (zircon structure)", "family": "metal films on ceramics with which they would react", "design": {"metal": "Ti(0001)", "substrate": "ZrSiO4(100)"}, "interface": "Ti(0001) on ZrSiO₄(100) (zircon structure)", "metal_structure": "hcp", "model": "A clean film on a clean face, at 0 K. It is strained to a common cell with at least six of its atoms to a layer, and never to a smaller one or a multiple of that, even where the two lattices match, so it usually meets the face at many different sites. The work of adhesion is the work to part them, or twice the metal's surface energy if that is less. The contact angle follows from it by the Young–Dupré equation.", "method": "r²SCAN+rVV10 with PAW at 450 eV, in the DFT code. The learned potential PET-MAD searched for the face's reconstruction and the film's placing, and DFT relaxed the lowest that it found, with the ceramic's lower half held and the film's outer layers rigid. There is no dipole correction. Each material's crystal and surface energy, and an insulator's band edges, were calculated once beforehand, and aren't among this design's timed runs.", "check_against_measurements": {"summary": "This method failed its check. On 45 pairs that would react, changes in the work of adhesion were 1.3 J/m² from those of liquid drops, mostly read at second hand, where 0.45 was allowed and predicting none gives 0.94. Under half of the large changes had the right sign. The drops' works were divided by 0.78, for temperature. A real drop lies on the products of its reaction, while this film lies on the unreacted crystal. The angle was not scored, and the height and any barrier are unchecked.", "properties": {}}, "work_of_adhesion_J_per_m2": 2.07, "work_to_part_J_per_m2": 2.07, "work_to_part_before_sides_relax_J_per_m2": 2.96, "work_to_part_by_PET_MAD_J_per_m2": 1.95, "given_back_as_sides_relax_J_per_m2": {"film": 0.19, "ceramic": 0.71}, "contact_angle_degrees": 98, "metal_surface_energy_J_per_m2": 2.4, "ceramic_surface_energy_mean_of_both_faces_J_per_m2": 1.28, "first_layer_above_highest_ceramic_atom_angstrom": 1.59, "first_layer_to_nearest_ceramic_atom": {"Ti–O": {"least_angstrom": 1.89, "mean_angstrom": 2.5, "film_atoms": 16, "film_atoms_near_the_least": 8, "near_means_within_angstrom": 0.35}, "Ti–Zr": {"least_angstrom": 3.16, "mean_angstrom": 3.37, "film_atoms": 16, "film_atoms_near_the_least": 12, "near_means_within_angstrom": 0.35}, "Ti–Si": {"least_angstrom": 3.01, "mean_angstrom": 3.5, "film_atoms": 16, "film_atoms_near_the_least": 6, "near_means_within_angstrom": 0.35}}, "in_the_top_angstrom_of_a_cell_of_the_bare_face": "2 O", "area_angstrom2": 118.6, "film_principal_strains": [0.0216, -0.0229], "angle_as_laid_between_film_shortest_in_plane_bond_and_face_shortest_repeat_degrees": 0.0, "k_mesh": [4, 2, 1], "electron_barrier_with_HSE06_edges_eV": 1.76, "ceramic_HSE06_gap_on_its_mesh_eV": 6.51, "barrier_range_over_the_middle_atoms_eV": 0.74, "barrier_definition": "The bulk's HSE06 conduction edge, lined up on the electrostatic potential at the slab's middle atoms, less the slab's r²SCAN+rVV10 Fermi level. The range is the span of those atoms' line-ups. That span is between single sites of a thin, relaxed slab, and isn't the mean's error. In 173 test designs the innermost atoms alone moved the mean by at most about 0.25 eV.", "bulk_HSE06_and_r2SCAN_edges_seconds_on_16_CPUs": 24, "structure_relaxed_by_PET_MAD": {"cell_angstrom": [[5.982, 0.0, 0.0], [0.0, 19.822, 0.0], [0.0, 0.0, 28.718]], "elements": ["O", "O", "O", "O", "O", "O", "Zr", "Zr", "Zr", "Si", "Si", "Si", "O", "O", "O", "O", "O", "O", "Zr", "Zr", "Zr", "Si", "Si", "Si", "O", "O", "O", "O", "O", "O", "O", "O", "O", "O", "O", "O", "O", "O", "O", "O", "O", "O", "Zr", "Zr", "Zr", "Si", "Si", "Si", "O", "O", "O", "O", "O", "O", "Zr", "Zr", "Zr", "Si", "Si", "Si", "O", "O", "O", "O", "O", "O", "O", "O", "O", "O", "O", "O", "O", "O", "O", "O", "O", "O", "Zr", "Zr", "Zr", "Si", "Si", "Si", "O", "O", "O", "O", "O", "O", "Zr", "Zr", "Zr", "Si", "Si", "Si", "O", "O", "O", "O", "O", "O", "O", "O", "O", "O", "O", "O", "Ti", "Ti", "Ti", "Ti", "Ti", "Ti", "Ti", "Ti", "Ti", "Ti", "Ti", "Ti", "Ti", "Ti", "Ti", "Ti", "Ti", "Ti", "Ti", "Ti", "Ti", "Ti", "Ti", "Ti", "Ti", "Ti", "Ti", "Ti", "Ti", "Ti", "Ti", "Ti", "Ti", "Ti", "Ti", "Ti", "Ti", "Ti", "Ti", "Ti", "Ti", "Ti", "Ti", "Ti", "Ti", "Ti", "Ti", "Ti", "Ti", "Ti", "Ti", "Ti", "Ti", "Ti", "Ti", "Ti", "Ti", "Ti", "Ti", "Ti", "Ti", "Ti", "Ti", "Ti"], "positions_angstrom": [[2.499, 1.65, 5.501], [2.499, 8.258, 5.501], [2.499, 14.865, 5.501], [3.483, 4.954, 5.5], [3.483, 11.562, 5.5], [3.483, 18.169, 5.5], [5.163, 4.954, 6.722], [5.163, 11.561, 6.722], [5.163, 18.168, 6.722], [3.704, 1.65, 6.563], [3.704, 8.258, 6.563], [3.704, 14.865, 6.563], [4.842, 2.841, 6.546], [4.842, 9.449, 6.546], [4.842, 16.056, 6.546], [4.843, 0.46, 6.547], [4.843, 7.068, 6.547], [4.843, 13.675, 6.547], [0.819, 1.65, 6.723], [0.819, 8.258, 6.723], [0.819, 14.865, 6.723], [2.278, 4.953, 6.563], [2.278, 11.56, 6.563], [2.278, 18.168, 6.563], [1.141, 6.144, 6.547], [1.141, 12.751, 6.547], [1.141, 19.358, 6.547], [1.14, 3.763, 6.546], [1.14, 10.371, 6.546], [1.14, 16.978, 6.546], [2.723, 1.651, 7.91], [2.723, 8.258, 7.91], [2.723, 14.866, 7.91], [3.261, 4.954, 7.909], [3.261, 11.562, 7.909], [3.261, 18.169, 7.909], [5.646, 4.955, 8.768], [5.646, 11.562, 8.768], [5.646, 18.17, 8.768], [0.336, 1.653, 8.768], [0.336, 8.26, 8.768], [0.336, 14.867, 8.768], [2.243, 1.652, 9.986], [2.243, 8.259, 9.986], [2.243, 14.866, 9.986], [0.748, 4.956, 9.986], [0.748, 11.563, 9.986], [0.748, 18.17, 9.986], [1.818, 6.174, 9.986], [1.818, 12.781, 9.986], [1.818, 19.389, 9.986], [1.818, 3.737, 9.986], [1.818, 10.345, 9.986], [1.818, 16.952, 9.986], [3.739, 4.956, 9.986], [3.739, 11.563, 9.986], [3.739, 18.17, 9.986], [5.235, 1.652, 9.986], [5.235, 8.259, 9.986], [5.235, 14.867, 9.986], [4.164, 2.87, 9.986], [4.164, 9.478, 9.986], [4.164, 16.085, 9.986], [4.164, 0.434, 9.986], [4.164, 7.041, 9.986], [4.164, 13.648, 9.986], [5.701, 4.929, 11.24], [5.672, 11.557, 11.236], [5.7, 18.21, 11.243], [0.312, 1.645, 11.236], [0.283, 8.299, 11.242], [0.282, 14.838, 11.24], [2.665, 1.652, 12.084], [2.655, 8.34, 12.165], [2.684, 14.78, 12.132], [3.295, 4.871, 12.128], [3.314, 11.566, 12.082], [3.324, 18.254, 12.163], [5.244, 4.985, 13.304], [5.177, 11.582, 13.368], [5.257, 18.165, 13.308], [3.818, 1.67, 13.209], [3.722, 8.242, 13.343], [3.718, 14.915, 13.347], [4.87, 2.89, 13.218], [4.769, 9.458, 13.638], [4.77, 16.124, 13.207], [4.849, 0.434, 13.307], [4.789, 7.047, 13.214], [4.778, 13.719, 13.706], [0.805, 1.673, 13.366], [0.722, 8.253, 13.308], [0.737, 14.898, 13.304], [2.264, 5.004, 13.346], [2.164, 11.58, 13.211], [2.26, 18.154, 13.344], [1.213, 6.214, 13.208], [1.114, 12.8, 13.225], [1.214, 19.37, 13.636], [1.206, 3.808, 13.703], [1.134, 10.344, 13.307], [1.194, 16.958, 13.216], [2.802, 1.711, 14.462], [2.802, 8.2, 14.714], [2.65, 15.039, 14.592], [3.336, 5.126, 14.587], [3.189, 11.614, 14.457], [3.186, 18.114, 14.711], [7.723, 33.935, 16.237], [5.026, 33.709, 15.96], [6.211, 31.331, 16.503], [7.542, 28.817, 16.276], [3.439, 31.426, 16.339], [4.732, 28.938, 15.913], [6.006, 26.364, 16.388], [6.939, 23.798, 15.961], [2.814, 26.404, 16.124], [4.243, 24.023, 16.233], [5.757, 21.423, 16.506], [7.246, 19.03, 15.922], [2.549, 21.522, 16.343], [4.43, 18.905, 16.276], [5.959, 36.277, 16.385], [3.171, 36.316, 16.127], [6.13, 34.468, 18.531], [3.233, 34.537, 18.376], [4.573, 32.08, 18.665], [5.913, 29.488, 18.495], [7.64, 32.06, 18.552], [2.98, 29.552, 18.457], [4.323, 27.06, 18.384], [5.842, 24.554, 18.529], [7.448, 27.112, 18.555], [2.753, 24.626, 18.368], [4.338, 22.147, 18.554], [6.06, 19.578, 18.498], [7.407, 22.168, 18.667], [3.006, 19.638, 18.451], [4.53, 37.022, 18.557], [7.65, 36.971, 18.381], [7.486, 33.766, 20.905], [4.494, 33.766, 20.905], [5.99, 31.288, 20.905], [7.486, 28.811, 20.905], [2.999, 31.288, 20.905], [4.494, 28.811, 20.905], [5.99, 26.333, 20.905], [7.486, 23.855, 20.905], [2.999, 26.333, 20.905], [4.494, 23.855, 20.905], [5.99, 21.377, 20.905], [7.486, 18.9, 20.905], [2.999, 21.377, 20.905], [4.494, 18.9, 20.905], [5.99, 36.244, 20.905], [2.999, 36.244, 20.905], [5.99, 34.592, 23.218], [2.999, 34.592, 23.218], [4.495, 32.114, 23.218], [5.99, 29.636, 23.218], [7.486, 32.114, 23.218], [2.999, 29.636, 23.218], [4.495, 27.159, 23.218], [5.99, 24.681, 23.218], [7.486, 27.159, 23.218], [2.999, 24.681, 23.218], [4.495, 22.203, 23.218], [5.99, 19.726, 23.218], [7.486, 22.203, 23.218], [2.999, 19.726, 23.218], [4.495, 37.07, 23.218], [7.486, 37.07, 23.218]]}, "structure_relaxed_by_DFT": {"cell_angstrom": [[5.982, 0.0, 0.0], [0.0, 19.822, 0.0], [0.0, 0.0, 28.718]], "elements": ["O", "O", "O", "O", "O", "O", "Zr", "Zr", "Zr", "Si", "Si", "Si", "O", "O", "O", "O", "O", "O", "Zr", "Zr", "Zr", "Si", "Si", "Si", "O", "O", "O", "O", "O", "O", "O", "O", "O", "O", "O", "O", "O", "O", "O", "O", "O", "O", "Zr", "Zr", "Zr", "Si", "Si", "Si", "O", "O", "O", "O", "O", "O", "Zr", "Zr", "Zr", "Si", "Si", "Si", "O", "O", "O", "O", "O", "O", "O", "O", "O", "O", "O", "O", "O", "O", "O", "O", "O", "O", "Zr", "Zr", "Zr", "Si", "Si", "Si", "O", "O", "O", "O", "O", "O", "Zr", "Zr", "Zr", "Si", "Si", "Si", "O", "O", "O", "O", "O", "O", "O", "O", "O", "O", "O", "O", "Ti", "Ti", "Ti", "Ti", "Ti", "Ti", "Ti", "Ti", "Ti", "Ti", "Ti", "Ti", "Ti", "Ti", "Ti", "Ti", "Ti", "Ti", "Ti", "Ti", "Ti", "Ti", "Ti", "Ti", "Ti", "Ti", "Ti", "Ti", "Ti", "Ti", "Ti", "Ti", "Ti", "Ti", "Ti", "Ti", "Ti", "Ti", "Ti", "Ti", "Ti", "Ti", "Ti", "Ti", "Ti", "Ti", "Ti", "Ti", "Ti", "Ti", "Ti", "Ti", "Ti", "Ti", "Ti", "Ti", "Ti", "Ti", "Ti", "Ti", "Ti", "Ti", "Ti", "Ti"], "positions_angstrom": [[2.499, 1.65, 5.501], [2.499, 8.258, 5.501], [2.499, 14.865, 5.501], [3.483, 4.954, 5.5], [3.483, 11.562, 5.5], [3.483, 18.169, 5.5], [5.163, 4.954, 6.722], [5.163, 11.561, 6.722], [5.163, 18.168, 6.722], [3.704, 1.65, 6.563], [3.704, 8.258, 6.563], [3.704, 14.865, 6.563], [4.842, 2.841, 6.546], [4.842, 9.449, 6.546], [4.842, 16.056, 6.546], [4.843, 0.46, 6.547], [4.843, 7.068, 6.547], [4.843, 13.675, 6.547], [0.819, 1.65, 6.723], [0.819, 8.258, 6.723], [0.819, 14.865, 6.723], [2.278, 4.953, 6.563], [2.278, 11.56, 6.563], [2.278, 18.168, 6.563], [1.141, 6.144, 6.547], [1.141, 12.751, 6.547], [1.141, 19.358, 6.547], [1.14, 3.763, 6.546], [1.14, 10.371, 6.546], [1.14, 16.978, 6.546], [2.723, 1.651, 7.91], [2.723, 8.258, 7.91], [2.723, 14.866, 7.91], [3.261, 4.954, 7.909], [3.261, 11.562, 7.909], [3.261, 18.169, 7.909], [5.646, 4.955, 8.768], [5.646, 11.562, 8.768], [5.646, 18.17, 8.768], [0.336, 1.653, 8.768], [0.336, 8.26, 8.768], [0.336, 14.867, 8.768], [2.243, 1.652, 9.986], [2.243, 8.259, 9.986], [2.243, 14.866, 9.986], [0.748, 4.956, 9.986], [0.748, 11.563, 9.986], [0.748, 18.17, 9.986], [1.818, 6.174, 9.986], [1.818, 12.781, 9.986], [1.818, 19.389, 9.986], [1.818, 3.737, 9.986], [1.818, 10.345, 9.986], [1.818, 16.952, 9.986], [3.739, 4.956, 9.986], [3.739, 11.563, 9.986], [3.739, 18.17, 9.986], [5.235, 1.652, 9.986], [5.235, 8.259, 9.986], [5.235, 14.867, 9.986], [4.164, 2.87, 9.986], [4.164, 9.478, 9.986], [4.164, 16.085, 9.986], [4.164, 0.434, 9.986], [4.164, 7.041, 9.986], [4.164, 13.648, 9.986], [5.678, 4.931, 11.206], [5.647, 11.555, 11.202], [5.681, 18.201, 11.211], [0.337, 1.643, 11.201], [0.302, 8.289, 11.21], [0.305, 14.84, 11.205], [2.67, 1.632, 12.047], [2.675, 8.314, 12.112], [2.678, 14.777, 12.088], [3.305, 4.868, 12.089], [3.314, 11.545, 12.047], [3.308, 18.227, 12.106], [5.256, 4.95, 13.299], [5.151, 11.544, 13.423], [5.243, 18.138, 13.306], [3.844, 1.648, 13.151], [3.708, 8.188, 13.33], [3.704, 14.895, 13.319], [4.885, 2.872, 13.159], [4.737, 9.407, 13.643], [4.765, 16.1, 13.155], [4.868, 0.406, 13.22], [4.797, 7.005, 13.194], [4.749, 13.691, 13.648], [0.834, 1.633, 13.422], [0.737, 8.228, 13.304], [0.729, 14.862, 13.298], [2.281, 4.985, 13.32], [2.141, 11.559, 13.153], [2.277, 18.099, 13.326], [1.218, 6.19, 13.161], [1.1, 12.784, 13.164], [1.248, 19.318, 13.645], [1.235, 3.779, 13.648], [1.116, 10.316, 13.218], [1.189, 16.916, 13.192], [2.837, 1.69, 14.418], [2.681, 8.09, 14.618], [2.604, 14.979, 14.545], [3.382, 5.066, 14.547], [3.148, 11.596, 14.42], [3.316, 18.001, 14.607], [7.692, 33.924, 16.25], [5.012, 33.714, 15.97], [6.161, 31.307, 16.436], [7.582, 28.817, 16.254], [3.426, 31.375, 16.291], [4.838, 28.947, 15.964], [6.042, 26.294, 16.378], [6.957, 23.8, 15.97], [2.777, 26.319, 16.108], [4.276, 24.006, 16.25], [5.812, 21.394, 16.438], [7.133, 19.037, 15.96], [2.566, 21.462, 16.288], [4.391, 18.905, 16.254], [5.93, 36.206, 16.381], [3.211, 36.232, 16.106], [6.095, 34.47, 18.486], [3.278, 34.529, 18.327], [4.585, 32.088, 18.579], [5.972, 29.486, 18.466], [7.655, 32.037, 18.453], [3.044, 29.542, 18.384], [4.318, 27.027, 18.313], [5.875, 24.559, 18.484], [7.47, 27.137, 18.536], [2.712, 24.618, 18.332], [4.316, 22.126, 18.453], [6.001, 19.571, 18.464], [7.388, 22.177, 18.578], [2.946, 19.631, 18.388], [4.498, 37.048, 18.537], [7.654, 36.936, 18.314], [7.481, 33.832, 20.838], [4.49, 33.832, 20.838], [5.986, 31.354, 20.838], [7.481, 28.876, 20.838], [2.994, 31.354, 20.838], [4.49, 28.876, 20.838], [5.986, 26.398, 20.838], [7.481, 23.92, 20.838], [2.994, 26.398, 20.838], [4.49, 23.92, 20.838], [5.986, 21.443, 20.838], [7.481, 18.965, 20.838], [2.994, 21.443, 20.838], [4.49, 18.965, 20.838], [5.986, 36.309, 20.838], [2.994, 36.309, 20.838], [5.986, 34.658, 23.151], [2.994, 34.658, 23.151], [4.49, 32.18, 23.151], [5.986, 29.702, 23.151], [7.481, 32.18, 23.151], [2.994, 29.702, 23.151], [4.49, 27.224, 23.151], [5.986, 24.746, 23.151], [7.481, 27.224, 23.151], [2.994, 24.746, 23.151], [4.49, 22.269, 23.151], [5.986, 19.791, 23.151], [7.481, 22.269, 23.151], [2.994, 19.791, 23.151], [4.49, 37.135, 23.151], [7.481, 37.135, 23.151]]}, "notes_on_the_results": {"warnings": ["By PET-MAD's energies of known phases, these two would react, by 0.42 eV an atom. This is their contact before any new phase has grown."]}, "run_times": ["search of a film's placings with PET-MAD (172 atoms): 181 s on 16 vCPUs (Intel Xeon).", "r²SCAN+rVV10 relaxation of a slab, 5 runs (64 to 172 atoms): 45 to 919 s each on 16 vCPUs (AMD EPYC).", "r²SCAN+rVV10 levels of a slab (172 atoms): 220 s on 16 vCPUs (Intel Xeon)."]}